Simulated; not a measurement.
{"formula": "Bi3MnO6", "space_group": "Cmc2_1", "property": "Bader charges", "method": {"name": "r²SCAN+U (U = 1.7 eV on Mn), with Bader's analysis of the density", "program": "our DFT code", "known_error": "In our tests on over 100 crystals, our DFT code's and VASP's mean charges of an element differed by 0.01 e in the median, and by about 0.3 e at most, in perchlorates, where our DFT code's match a calculation with all the electrons."}, "notes": ["Sites are numbered by element in the order of the structure's list, and are given only where an element's atoms differ by 0.05 e or more.", "A Bader charge is not an oxidation state: in a salt it's usually smaller, and in an alloy it also counts how the atoms share the space.", "Our own script averages the atoms' charges, and gives any maximum of the density on a bond between two like atoms of a non-metal or metalloid to those atoms.", "The values leave out spin–orbit coupling.", "The remaining notes are on the crystal's structure and ground state.", "In our tests on oxides, the gap in r²SCAN with a U missed measured ones by 0.5 eV on average, and was about as often too wide as too narrow.", "r²SCAN+U can choose the wrong magnetic order, or give one to a crystal that really has none."], "caution": "The crystal's structure or ground state is in some doubt; see the notes after the results.", "values": {"mean_charges_e": {"Bi": 1.92, "Mn": 1.76, "O": -1.25}, "charges_of_unlike_sites_e": {"O1": -1.23, "O2": -1.28, "O3": -1.25, "O4": -1.26}, "mean_basin_volumes_Å3": {"Bi": 18.7, "Mn": 9.3, "O": 14.0}}, "structure": {"cell": {"a": 9.626, "b": 11.362, "c": 5.462}, "sites": [["Bi", "4a", 0, 0.101, 0], ["Bi", "8b", 0.2073, 0.3711, 0.017], ["Mn", "4a", 0, 0.3746, 0.5066], ["O", "4a", 0, 0.2842, 0.7898], ["O", "4a", 0, 0.4724, 0.2079], ["O", "8b", 0.1408, 0.0238, 0.7382], ["O", "8b", 0.1666, 0.2852, 0.367]], "relaxed_in": "r²SCAN+U (U = 1.7 eV on Mn)", "starting_structure": "a calculated one from the Alexandria database"}, "ground_state": {"method": "r²SCAN+U", "program": "our DFT code", "energy_above_hull_meV_per_atom": 75, "magnetic_order": "ferromagnetic", "kind_of_order_is_decided_in_this_method": false}, "notes_on_the_results": {"notes": ["The remaining notes are on the crystal's structure and ground state.", "The magnetic order is undecided, since the lowest states are too close to rank with confidence.", "The gap depends on the order: in r²SCAN+U and on the same k-points, another state, with opposed spins and no net moment, has a gap that is 0.18 eV wider."]}, "run_times": {"this_property": ["Our DFT code, r²SCAN+U single point with Bader charges (20 atoms, 128 k-points, spin-polarised): 52 s on 16 vCPUs (AMD EPYC)."]}}